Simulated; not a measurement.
{"formula": "LaRu2", "space_group": "Fd-3m", "property": "magnetic ground state among collinear orders", "method": {"name": "r²SCAN", "program": "dft", "known_error": "On metals with no moment on V to Ni or in an f shell in our tests, it told rightly whether a magnet has a net moment or is an antiferromagnet in 4 of 7, gave moments to 7 of 18 that have no magnetic order, and made weak magnets' moments several times too large. Its competing phases and elements may have used one too. Put on one zero, their energies agreed within 0.13 meV per atom in nine of ten, but about one magnetic run in fifty ended in another state."}, "notes": ["The moments are spins alone, and a site's is that within a sphere whose radius is about 0.4 of its atom's shortest bond.", "A real form can lie above another if it is made at high pressure or temperature. DFT can also misrank two forms, as r²SCAN puts rutile above anatase, and hcp Co above bcc."], "caution": "Some of these results are doubtful; see the notes after them.", "structure": {"origin_choice": 2, "cell": {"a": 7.69}, "sites": [["La", "8a", 0.125, 0.125, 0.125], ["Ru", "16d", 0.5, 0.5, 0.5]], "relaxed_in": "r²SCAN", "starting_structure": "a measured one from the Crystallography Open Database"}, "values": {"magnetic_order": "antiferromagnetic", "kind_of_order_is_decided_in_this_method": false, "net_moment_μB_per_formula_unit": 0.0, "site_moments_μB": {"Ru": [0.58, -0.58, 0.0]}, "list_of_orders": [{"order": "parallel spins (0.2 μB on Ru)", "energy_meV_per_magnetic_atom": 0}, {"order": "the ground state's order (spins opposed in half of the Ru–Ru pairs at 4.70 Å)", "energy_meV_per_magnetic_atom": 1.6}, {"order": "no moments", "energy_meV_per_magnetic_atom": 3.5}]}, "ground_state": {"method": "r²SCAN", "program": "dft", "energy_above_hull_meV_per_atom": 62}, "notes_on_the_results": {"notes": ["By their coarse meshes of k-points, the list's energies can be several meV off.", "Another structure of this formula, one built by analogy with a form of LaOs₂, in space group P6_3/mmc, lies 25 meV per atom below the crystal.", "The magnetic order is undecided, since the lowest states are too close to rank with confidence. One of them has a net moment of 0.3 μB per formula unit, and the values are for another. Spins are parallel out to 2.72 Å, and opposed in half of the Ru–Ru pairs at 4.71 Å and in half at 5.44 Å. The spins form alternating (111) layers, 4.4 Å apart. DFT often gives a metal weak moments that the real one lacks, so this one's may not be real.", "This is the lowest state found from seven collinear starts. The list's distances and energies, per magnetic atom, are from rougher runs with fewer k-points, on the structure relaxed from parallel spins. With the two compared states relaxed and with the full k-points, this state lies 0.6 meV per magnetic atom below parallel spins. The atoms that count as magnetic here are 3/4 of the Ru.", "In its magnetic order, a distortion strains the crystal by up to 2.2%, which is averaged out in the structure that is given.", "The ground state leaves out spin–orbit coupling, which is strong on Ru, and can change or remove the moments, and with them the order and any gap."]}}